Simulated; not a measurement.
{"formula": "CsV3O6(SeO3)2", "space_group": "P6_3", "property": "relaxed structure and formation energy", "method": {"name": "r²SCAN", "program": "dft", "known_error": "On oxides and halides in our tests, it missed measured formation enthalpies by 0.07 eV per atom and volumes by 1% on average. Its competing phases and elements may have used any of our builds. Put on one zero, their energies agreed within 0.13 meV per atom in nine of ten, but about one magnetic run in fifty ended in another state."}, "notes": ["A learned potential took the relaxation's first steps, and DFT finished it. No distortion of lower symmetry was looked for, except any that an order of spins or orbitals brings, so the crystal may be unstable against one.", "The hull is built from a list of measured and predicted phases of these elements, in the same method. Most of those were relaxed by a learned potential and then loosely by DFT, which in a few left the potential's cell as it was.", "In our tests the cohesive energies of 22 transition metals missed by 0.4 eV per atom on average, and a compound carries its elements' errors in proportion.", "A label such as Se1 counts that element's sites, in the structure's order.", "The formation energy is relative to bcc Cs, bcc V, trigonal Se and O₂ molecules.", "Our list of phases has no other structure of this formula, so none was compared.", "In a chromate or an alkali metal's vanadate, the gap in r²SCAN can be too wide, as four were by 15 to 23% in our tests."], "structure": {"cell": {"a": 7.124, "c": 11.732}, "sites": [["Cs", "2b", "1/3", "2/3", -0.0063], ["V", "6c", 0.1225, 0.3331, 0.3115], ["Se", "2a", 0, 0, 0.0942], ["Se", "2b", "1/3", "2/3", 0.5323], ["O", "6c", 0.0819, 0.5377, 0.2856], ["O", "6c", 0.1164, 0.8663, 0.1572], ["O", "6c", 0.121, 0.8704, 0.8426], ["O", "6c", 0.1995, 0.7834, 0.471]], "relaxed_in": "r²SCAN", "before_relaxation": {"source": "a measured one from the Crystallography Open Database", "space_group": "P6_3", "cell": {"a": 7.161, "c": 11.618}, "sites": [["Cs", "2b", "1/3", "2/3", 0], ["V", "6c", 0.1211, 0.3324, 0.3115], ["Se", "2a", 0, 0, 0.0926], ["Se", "2b", "1/3", "2/3", 0.5335], ["O", "6c", 0.0792, 0.5351, 0.2826], ["O", "6c", 0.1132, 0.8652, 0.1562], ["O", "6c", 0.1225, 0.8686, 0.844], ["O", "6c", 0.1979, 0.7808, 0.4715]]}}, "values": {"formation_energy_eV_per_atom": -1.959, "energy_above_hull_meV_per_atom": 0, "cohesive_energy_eV_per_atom": 4.95, "band_gap_eV": 2.82, "gap_is_direct": false, "least_direct_gap_eV": 2.87, "density_g_per_cm3": 4.09, "volume_Å3_per_atom": 14.32, "magnetic_order": "none", "dimensions_of_bonding": 3, "is_polar": true, "nearest_neighbours_Å": {"V–O": 1.65, "Se–O": 1.71, "Cs–O": 3.12}, "neighbours": {"Cs": "18 O at 3.12 to 3.76 Å", "V": "6 O (2 at 1.65 and 4 at 1.92 to 2.15 Å, the nearest two 104° apart) [VO₆ octahedron, uneven bonds, angles 78 to 104°]", "Se1 and Se2": "3 O at 1.71 Å [SeO₃ trigonal pyramid]", "O1": "2 V at 1.65 and 2.14 Å (144° apart) and 1 Cs at 3.54 Å", "O2": "1 Se at 1.71 Å, 1 V at 1.92 Å (Se–O–V 130°) and 1 Cs at 3.21 Å", "O3": "2 V at 1.65 and 2.15 Å (142° apart) and 1 Cs at 3.12 Å", "O4": "1 Se at 1.71 Å, 1 V at 1.98 Å (Se–O–V 129°) and 2 Cs at 3.55 and 3.67 Å"}, "shortest_distances_of_other_pairs_Å": {"V–V": 3.6, "Cs–V": 3.89, "Cs–Se": 4.14}, "lowest_mixture_of_other_formulas": [{"formula": "V2O3(SeO3)2", "space_group": "P2_1/c", "share_of_atoms": 0.481, "formation_energy_eV_per_atom": -1.676, "structure_is_from": "the Materials Project"}, {"formula": "CsVO2(SeO3)", "space_group": "P2_1", "share_of_atoms": 0.296, "formation_energy_eV_per_atom": -1.899, "structure_is_from": "the Materials Project"}, {"formula": "CsV3O8", "space_group": "P2_1/m", "share_of_atoms": 0.222, "formation_energy_eV_per_atom": -2.54, "structure_is_from": "the Materials Project"}], "energy_above_that_mixture_meV_per_atom": -25}, "measured": ["Measured at 298 K: a = 7.161 Å and c = 11.618 Å (Harrison, Acta Crystallographica C, 2000; COD 2011468). The relaxed volume is 0.1% smaller. In the measured cell, the relaxed fractional coordinates put every atom within 0.08 Å of its measured place.", "Measured: volume 14.33 Å³/atom (298 K, diffraction)."], "notes_on_the_results": {"notes": ["Through its 6 O, V shares corners with 4 V (V–O–V 142 to 144°) and 2 Se. Through its 3 O, each Se shares corners with 3 V. That count leaves out Cs.", "The relaxed crystal is itself among the listed phases, one from the Materials Project, and the Materials Project or the COD lists a sample in its space group.", "No moments survive from a start with parallel spins.", "The band gap is indirect, from H to A. The least direct gap lies at M."]}, "run_times": {"relaxation_and_ground_state": ["The learned potential PET-OMat, first guess at the structure, which DFT may not use (36 atoms): 11 s on 4 vCPUs (AMD EPYC).", "r²SCAN single point, 2 runs (36 atoms): 14 s (108 k-points) and 16 s (32 k-points, spin-polarised) on 16 vCPUs (AMD EPYC).", "r²SCAN relaxation (36 atoms, 32 k-points, 8 steps): 18 s on 16 vCPUs (AMD EPYC).", "r²SCAN single point with band energies, 2 runs (36 atoms, 32 k-points): 20 s (bands at 25 k-points) and 20 s (bands at 20 k-points) on 16 vCPUs (AMD EPYC).", "Together these used 24 vCPU-minutes."]}}